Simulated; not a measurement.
{"formula": "BiGa2S4", "space_group": "P4/nnc", "property": "point defect", "of": {"defect": "As on S's site"}, "method": {"name": "HSE06 supercell at one k-point, with the atoms held where r²SCAN left them after a search in PBEsol, and corrected for its size", "program": "VASP 6.6.1, with our DFT code for the band gap and the permittivities, and pydefect 0.10.1 for the correction", "known_error": "Only two deep acceptors' levels were checked, which were 0.06 and 0.13 eV deeper than measured; it binds localised holes less deeply than our study in r²SCAN, by up to 2 eV in the widest gaps."}, "notes": ["Charges from +1 to −1 were calculated, in a supercell of 56 atoms whose images lie 10.7 Å apart. There, at one mean-value k-point, away from Γ, VASP relaxed ten defect structures with PBEsol, and then, with r²SCAN, the best at each charge that the defect held. A relaxation stops, often at its first step in the second functional, once it is predicted to gain under 4 meV more in the first or 8 meV in the second, and that gain is counted. One that runs out of steps may have up to 50 meV left. The size correction (after Kumagai and Oba) uses a static permittivity of 9.1 to 17.3 by axis.", "Only the nearest neighbours are listed, so longer bonds may be left out.", "The remaining notes are on the crystal's structure and ground state.", "Without spin–orbit coupling, the gap in r²SCAN of a compound of Pb, Bi or Po can be far wider than the real one, as it is in PbTe and Bi₂Te₃.", "With spin–orbit coupling a gap in r²SCAN is usually too narrow, so it needn't be nearer the real one than the gap without."], "caution": "Some of these results are doubtful; see the notes after them.", "structure": {"origin_choice": 2, "cell": {"a": 7.594, "c": 12.113}, "sites": [["Bi", "4e", 0.25, 0.25, 0.1201], ["Ga", "4c", 0.25, 0.75, 0.75], ["Ga", "4d", 0.25, 0.75, 0], ["S", "16k", 0.0891, 0.5903, 0.6252]], "relaxed_in": "r²SCAN", "starting_structure": "a calculated one from the Materials Project"}, "values": {"host_band_gap_eV": 3.3, "stable_charges": [1, 0, -1], "transition_levels": [{"charges": "+1/0", "above_valence_band_eV": 0.7, "below_conduction_band_eV": 2.6}, {"charges": "0/-1", "above_valence_band_eV": 0.86, "below_conduction_band_eV": 2.44}]}, "ground_state": {"method": "r²SCAN", "program": "our DFT code", "energy_above_hull_meV_per_atom": 0, "magnetic_order": "none"}, "notes_on_the_results": {"notes": ["VASP then ran HSE06 on four of the defect's structures and on the perfect cell, with the atoms held. Those are the states that were stable in r²SCAN or might become so, and the hybrid hasn't tested any other charge. The valence-band top is the perfect cell's highest level, moved by r²SCAN's step from its k-point to the true top, and the gap of 3.3 eV is HSE06's by our DFT code. These values leave out spin–orbit coupling, which narrows the ground state's gap by 0.84 eV.", "As the Fermi level rises through the gap, the defect's charge goes from +1 to 0, then −1. (+1/0) lies 0.70 eV above the valence-band top and 2.60 eV below the conduction-band bottom. (0/−1) lies 0.86 eV above the valence-band top and 2.44 eV below the conduction-band bottom.", "Counting from the valence-band top, the study from r²SCAN's energies, in the same gap, has (+1/0) unsettled at 0.64 eV; (0/−1) at 0.95 eV. That study's energy at a charge of 0 isn't plain r²SCAN's, whose self-interaction tends to spread a carrier. The trapped hole's energy is taken from its orbital, as calculated in the same structure without that carrier.", "At a charge of −1, it has 2 Ga at 2.40 Å and 1 Bi at 2.76 Å, where S had 2 Ga at 2.29 Å and 1 Bi at 2.85 Å, and lies 0.3 Å off the site. At a charge of 0, with one unpaired electron and 64% of the atoms' spin on one As and one S, it has 2 Ga at 2.43 Å and 1 Bi at 2.85 Å, where S had 2 Ga at 2.29 Å and 1 Bi at 2.85 Å. At a charge of +1, it has 2 Ga at 2.44 Å and 1 Bi at 2.73 Å, where S had 2 Ga at 2.29 Å and 1 Bi at 2.85 Å, and lies 0.3 Å off the site, and 2 Bi atoms have moved 0.7 Å off their sites.", "With self-interaction taken out, the study in r²SCAN traps a hole 0.95 eV from the valence-band top, at a charge of 0. Methods can differ by half an eV or more on such a carrier, even on one structure.", "The charge 0 is stable by only 0.08 eV, which is within this method's error, so it may not be stable at all. In such a compound of Bi, HSE06's gap may be too wide as well as too narrow, and the levels' depths err with it."]}, "run_times": {"this_property": ["Our DFT code, r²SCAN single point (28 atoms, 18 k-points): 13 s on 4 vCPUs (Intel Xeon 6975P-C).", "Our DFT code, HSE06 single point with band energies (28 atoms, 18 k-points, bands at 4 k-points): 2.9 min on 32 vCPUs (AMD EPYC).", "Our DFT code, r²SCAN single point with band energies (28 atoms, 32 k-points, bands at 4 k-points): 20 s on 4 vCPUs (Intel Xeon 6975P-C).", "Our DFT code, r²SCAN DFPT Γ-point phonons, permittivity and Born charges with their ground state (28 atoms, 18 k-points, further k-points of its own for the field's response): 98 s on 16 vCPUs (AMD EPYC).", "pydefect, finite-size charge corrections, 38 runs: 2 to 4 s each on 4 vCPUs (AMD EPYC), summing to 98 s.", "Its runs, timed or not, include those on the perfect crystal, and the semilocal search for the defect's structures."]}}